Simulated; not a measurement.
{"formula": "Ba2Au7Al12", "space_group": "P-6", "property": "plasma frequency and Fermi velocity", "method": {"name": "r²SCAN", "program": "The DFT code and BoltzTraP2 26.3.1", "known_error": "In our tests on 28 metals, its plasma frequencies missed the measured ones by 13% in the median and were mostly too high, most of all in the magnets Fe and FeSn, at 1.7 and 2.6 times the measured."}, "notes": ["BoltzTraP2 interpolated the bands from 168 irreducible k-points. The sums over the Fermi surface are at 300 K, without spin–orbit coupling. The plasma frequency is Drude's, unscreened. All electrons are taken to have one mean free path λ, which isn't calculated. Correlations that make electrons heavier are left out."], "structure": {"cell": {"a": 10.492, "c": 4.231}, "sites": [["Ba", "1a", 0, 0, 0], ["Ba", "1d", "1/3", "2/3", 0.5], ["Au", "1e", "2/3", "1/3", 0], ["Au", "3j", 0.0544, 0.4374, 0], ["Au", "3k", 0.2655, 0.2399, 0.5], ["Al", "3j", 0.1077, 0.7171, 0], ["Al", "3j", 0.3829, 0.1896, 0], ["Al", "3k", 0.0328, 0.2771, 0.5], ["Al", "3k", 0.5452, 0.4307, 0.5]], "relaxed_in": "r²SCAN", "starting_structure": "a calculated one from the Alexandria database"}, "values": {"plasma_frequency_eV": 3.47, "rms_fermi_velocity_1e5_m_per_s": 5.26, "resistivity_times_mean_free_path_1e-16_ohm_m2": 23.3, "lowest_plasma_frequency_eV": 2.59, "highest_plasma_frequency_eV": 4.76, "resistivity_times_mean_free_path_along_best_axis_1e-16_ohm_m2": 12.6, "resistivity_times_mean_free_path_along_worst_axis_1e-16_ohm_m2": 40.6}, "ground_state": {"method": "r²SCAN", "program": "dft", "energy_above_hull_meV_per_atom": 67, "magnetic_order": "none"}, "notes_on_the_results": {"notes": ["The plasma frequency is 2.59 eV in the ab plane and 4.76 along c, with a root mean square of 3.47. On their own k-mesh, these sums have 0.32 states per eV and atom at the Fermi level.", "The resistivity times λ is 40.6 × 10⁻¹⁶ Ω m² in the ab plane and 12.6 along c, with a harmonic mean of 23.3."]}, "run_times": {"this_property": ["r²SCAN single point with band energies, 5 runs (21 atoms, 144 k-points): from 15 s (bands at 30 k-points) to 57 s (bands at 320 k-points) on 16 vCPUs, summing to 3.0 min.", "BoltzTraP2, band interpolation and Boltzmann transport, 3 runs (21 atoms, 10 bands): from 4 s (30 irreducible k-points) to 5 s (81 irreducible k-points) on 4 vCPUs (Intel Xeon), summing to 13 s.", "Together these used 49 vCPU-minutes."]}}